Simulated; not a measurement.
{"formula": "Pb5Zr4TiO15", "space_group": "Cm", "property": "Seebeck coefficient against doping and temperature", "of": {"carriers": "electrons"}, "method": {"name": "Boltzmann equation at a constant relaxation time, on r²SCAN's bands with spin–orbit coupling", "program": "The DFT code and BoltzTraP2 26.3.1", "known_error": "In our only tests with gaps over 1 eV in r²SCAN, on three oxides and TiCoSb, whose gaps reach 2.2 eV, it fell short of all 14 measured coefficients, typically by a third. Our checks add no k-points between the lines that a note describes, so a value can occasionally be off by several times what they show, above all where many bands cross near an edge, as in a supercell."}, "notes": ["Each mass is that of one parabolic band with as many electrons and the same conductivity or Seebeck coefficient.", "The values without an axis are for grains of all orientations side by side. In so low a symmetry the axes are the conductivity's principal ones, which are found anew at each doping and temperature.", "While one sign of carrier conducts, the coefficient depends on how the relaxation time changes with energy, and not on its length. The second set of values has scattering in proportion to the density of states, which in doped crystals missed measurements by more, nearly always falling short, and sometimes had the wrong sign.", "The highest power factor is sought among the dopings of 10¹⁷ to 10²¹ per cm³ that give the coefficient the carriers' own sign, and leave the Fermi level within 0.5 eV of the gap.", "Doping only moves the Fermi level in the static crystal's bands, which is crude at 10²¹ per cm³. Phonon drag and polarons are left out, and whether the crystal can be so doped or so heated isn't calculated.", "The remaining notes are on the crystal's structure and ground state.", "In a wide-gap oxide of Ti, V, Nb, Ta, Mo or W, the gap in r²SCAN is typically 0 to 15% below the measured edge of absorption, by our tests.", "With spin–orbit coupling a gap in r²SCAN is usually too narrow, so it needn't be nearer the real one than the gap without."], "structure": {"cell": {"a": 5.959, "b": 5.865, "c": 20.567, "beta": 90.74}, "sites": [["Pb", "2a", 0, 0, 0], ["Pb", "2a", 0.0004, 0, 0.204], ["Pb", "2a", -0.0019, 0, 0.7963], ["Pb", "2a", -0.0017, 0, 0.408], ["Pb", "2a", 0.9945, 0, 0.5936], ["Zr", "2a", 0.4425, 0, 0.704], ["Zr", "2a", 0.4457, 0, 0.315], ["Zr", "2a", 0.4443, 0, 0.9077], ["Zr", "2a", 0.4455, 0, 0.1115], ["Ti", "2a", 0.468, 0, 0.5099], ["O", "2a", 0.3956, 0, 0.6049], ["O", "2a", 0.4003, 0, 0.0126], ["O", "2a", 0.4, 0, 0.421], ["O", "2a", 0.3993, 0, 0.8088], ["O", "2a", 0.402, 0, 0.2165], ["O", "4b", 0.1554, 0.2525, 0.5147], ["O", "4b", 0.1613, 0.2368, 0.7122], ["O", "4b", 0.1637, 0.2364, 0.1196], ["O", "4b", 0.1655, 0.2375, 0.3231], ["O", "4b", 0.1624, 0.2363, 0.9157]], "relaxed_in": "r²SCAN", "starting_structure": "a calculated one from the Materials Project"}, "values": {"net_doping_per_cm3": [1e+18, 1e+19, 1e+20, 1e+21], "seebeck_coefficient_microvolt_per_K": {"300 K": [-498, -305, -143, -47], "600 K": [-617, -420, -232, -82], "900 K": [-677, -479, -285, -111]}, "seebeck_coefficient_with_scattering_by_density_of_states_microvolt_per_K": {"300 K": [-402, -210, -56, -24], "600 K": [-521, -324, -142, -34], "900 K": [-592, -394, -203, -53]}, "seebeck_coefficient_by_axis_microvolt_per_K": {"best conducting": {"300 K": [-460, -265, -169, -50], "600 K": [-643, -445, -255, -86], "900 K": [-693, -495, -299, -113]}, "second": {"300 K": [-525, -332, -89, -54], "600 K": [-644, -447, -259, -90], "900 K": [-698, -500, -304, -119]}, "third": {"300 K": [-526, -335, -171, 63], "600 K": [-545, -346, -148, 5], "900 K": [-596, -398, -202, -52]}}, "conductivity_over_relaxation_time_1e18_per_ohm_m_s": {"300 K": [0.033, 0.32, 2.8, 15], "600 K": [0.022, 0.22, 2.0, 13], "900 K": [0.017, 0.17, 1.6, 12]}, "conductivity_over_relaxation_time_by_axis_1e18_per_ohm_m_s": {"best conducting": {"300 K": [0.042, 0.4, 3.3, 24], "600 K": [0.029, 0.29, 2.8, 22], "900 K": [0.024, 0.24, 2.3, 18]}, "second": {"300 K": [0.034, 0.34, 2.8, 17], "600 K": [0.02, 0.2, 1.9, 16], "900 K": [0.017, 0.17, 1.6, 13]}, "third": {"300 K": [0.023, 0.23, 2.2, 1.9], "600 K": [0.018, 0.17, 1.4, 2.5], "900 K": [0.009, 0.089, 0.76, 2.6]}}, "fermi_level_above_the_conduction_band_bottom_eV": {"300 K": [-0.08, -0.02, 0.06, 0.21], "600 K": [-0.24, -0.12, 0.01, 0.19], "900 K": [-0.43, -0.25, -0.06, 0.17]}, "conductivity_mass_in_electron_masses": {"300 K": [0.85, 0.87, 1.0, 1.9], "600 K": [1.3, 1.3, 1.4, 2.1], "900 K": [1.7, 1.7, 1.8, 2.4]}, "seebeck_mass_in_electron_masses": {"300 K": [1.0, 1.1, 1.2, 1.6], "600 K": [1.3, 1.3, 1.4, 1.4], "900 K": [1.4, 1.4, 1.4, 1.4]}, "highest_power_factor_over_relaxation_time_1e10_W_per_m_K2_s": {"300 K": 5.7, "600 K": 13, "900 K": 17}, "doping_at_that_power_factor_per_cm3": {"300 K": 1e+20, "600 K": 3e+20, "900 K": 4e+20}, "seebeck_coefficient_at_that_power_factor_microvolt_per_K": {"300 K": -139, "600 K": -159, "900 K": -174}, "gap_of_these_bands_eV": 3.12}, "ground_state": {"method": "r²SCAN", "program": "dft", "energy_above_hull_meV_per_atom": 34, "magnetic_order": "none"}, "notes_on_the_results": {"notes": ["The bands have a gap of 3.12 eV, against a gap of 3.32 eV without spin–orbit coupling.", "The sums count the calculated bands' states within 1.2 eV of the band edges, with BoltzTraP2's limit on the Fermi function's argument (fd._FD_XMAX) set to 60. For the second set, our script finds the mean squared velocity at each energy in bins of 0.005 meV, on up to eight randomly shifted k-meshes.", "BoltzTraP2 interpolated the bands from 1,877 k-points that symmetry leaves distinct, and misses further points near the edges by about 1 meV. The crystal's lattice planes lie up to 20.6 Å apart, so each k-point near a band edge was put on a line of 16 across the zone, at right angles to those planes. As a check, the sums were repeated with lines of half as many, and with a Fourier series that is smoother from one line to the next, each time with other random shifts. That changes the given tables of Seebeck coefficients and conductivities by 2% or less, with a coefficient's size taken as at least 86 μV/K and at most 500."]}, "run_times": {"this_property": ["r²SCAN+SOC single point with band energies, 3 runs (25 atoms, 32 k-points): from 82 s (bands at 41 k-points) to 2.6 min (bands at 142 k-points) on 16 vCPUs (AMD EPYC), summing to 6.0 min.", "r²SCAN+SOC single point with band energies, 10 runs (25 atoms, 32 k-points): from 3.6 min to 12 min (both of those: bands at 162 k-points) on 16 vCPUs (Intel Xeon), summing to 73 min.", "BoltzTraP2, band interpolation and Boltzmann transport, 2 runs (25 atoms, 42 bands, 1,877 irreducible k-points): 3.0 to 4.2 min each on 16 vCPUs.", "BoltzTraP2, band interpolation and Boltzmann transport (25 atoms, 42 bands, 945 irreducible k-points): 63 s on 4 vCPUs (Intel Xeon).", "Together these used 23 vCPU-hours."]}}